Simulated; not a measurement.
{"formula": "Ca2Ir4GeSi3", "space_group": "P-4m2", "property": "Bader charges", "method": {"name": "r²SCAN, with Bader's analysis of the density", "program": "our DFT code", "known_error": "In our tests on over 100 crystals, our DFT code's and VASP's mean charges of an element differed by 0.01 e in the median, and by about 0.3 e at most, in perchlorates, where our DFT code's match a calculation with all the electrons."}, "notes": ["Sites are numbered by element in the order of the structure's list, and are given only where an element's atoms differ by 0.05 e or more.", "A Bader charge is not an oxidation state: in a salt it's usually smaller, and in an alloy it also counts how the atoms share the space.", "Our own script averages the atoms' charges, and gives any maximum of the density on a bond between two like atoms of a non-metal or metalloid to those atoms.", "Electrons between the atoms, as in an electride, count as an atom's unless the density has a maximum there.", "The values leave out spin–orbit coupling."], "structure": {"cell": {"a": 4.14, "c": 9.917}, "sites": [["Ca", "2g", 0, 0.5, 0.2496], ["Ir", "1a", 0, 0, 0], ["Ir", "1b", 0.5, 0.5, 0], ["Ir", "2g", 0, 0.5, 0.6323], ["Ge", "1c", 0.5, 0.5, 0.5], ["Si", "1d", 0, 0, 0.5], ["Si", "2g", 0, 0.5, 0.8749]], "relaxed_in": "r²SCAN", "starting_structure": "a calculated one from the Alexandria database"}, "values": {"mean_charges_e": {"Ca": 1.43, "Ir": -1.64, "Ge": 0.44, "Si": 1.08}, "charges_of_unlike_sites_e": {"Ir1": -1.49, "Ir2": -1.49, "Ir3": -1.79, "Si1": 0.97, "Si2": 1.14}, "mean_basin_volumes_Å3": {"Ca": 12.5, "Ir": 24.1, "Ge": 14.3, "Si": 11.4}}, "ground_state": {"method": "r²SCAN", "program": "our DFT code", "energy_above_hull_meV_per_atom": 53, "magnetic_order": "none"}, "run_times": {"this_property": ["Our DFT code, r²SCAN single point with Bader charges (10 atoms, 576 k-points): 68 s on 4 vCPUs (AMD EPYC)."]}}